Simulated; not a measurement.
{"formula": "AgAlTe2", "space_group": "I-42d", "property": "relaxed structure and ground state", "method": {"name": "PBE+D3", "program": "dft", "in_general": "The crystal is relaxed with density functional theory in a plane-wave PAW code, using PBE+D3, with spin. That is PBE, a GGA functional, with the D3(BJ) correction for dispersion forces. DFT starts from a learned potential's guess (PET-MAD or PET-OMat) where that lies near the starting structure, and from the starting structure too where the guess goes far. A few collinear magnetic orders are tried wherever a moment survives, and the relaxation keeps the starting symmetry unless such an order lowers it. All this is at 0 K, for perfectly ordered crystals, without zero-point energy, spin–orbit coupling or a Hubbard U.", "caveats": ["Spin–orbit coupling, which is left out, may narrow this gap. In our tests on 257 tellurides, pooled over methods from PBE and r²SCAN to hybrids and G₀W₀, it took 0.2 eV off the gap in the median, and up to 0.6."]}, "structure": {"cell": {"a": 6.324, "c": 12.01}, "sites": [["Ag", "4a", 0, 0, 0], ["Al", "4b", 0, 0, 0.5], ["Te", "8d", 0.2692, 0.25, 0.125]], "relaxed_in": "PBE+D3", "starting_structure": "a measured one from the Crystallography Open Database", "before_relaxation": {"space_group": "I-42d", "cell": {"a": 6.296, "c": 11.83}, "sites": [["Ag", "4a", 0, 0, 0], ["Al", "4b", 0, 0, 0.5], ["Te", "8d", 0.26, 0.25, 0.125]]}}, "values": {"volume_Å3_per_atom": 30.02, "density_g_per_cm3": 5.39, "formation_energy_eV_per_atom": -0.257, "band_gap_eV": 1.22, "least_direct_gap_eV": 1.22, "magnetic_order": "none"}, "measured": ["Measured at an unlisted temperature: a = 6.296 Å and c = 11.830 Å (Hahn et al., Zeitschrift für anorganische und allgemeine Chemie, 1953; COD 1509169). The relaxed volume is 2.4% larger. In the measured cell, the relaxed fractional coordinates put every atom within 0.06 Å of its measured place."], "notes_on_the_results": {"notes": ["Relaxed AgAlTe₂: space group I-42d, 8 atoms in the primitive cell, 30.02 Å³ per atom, 5.39 g/cm³", "Neighbours: Ag has 4 Te at 2.77 Å [AgTe₄ tetrahedron, angles 107 to 114°]. Al has 4 Te at 2.62 Å [AlTe₄ tetrahedron]. Te has 2 Al at 2.62 Å and 2 Ag at 2.77 Å.", "Formation energy: −0.257 eV per atom, from fcc Ag (space group Fm-3m), fcc Al (space group Fm-3m) and trigonal Te (space group P3_121).", "Magnetism: no moments survive from a start with parallel spins.", "Band gap (PBE+D3): 1.22 eV, direct, at Γ. Spin–orbit coupling, which is left out, may narrow this gap. In our tests on 257 tellurides, pooled over methods from PBE and r²SCAN to hybrids and G₀W₀, it took 0.2 eV off the gap in the median, and up to 0.6."]}, "run_times": {"this_calculation": ["PBE+D3 single point, 2 runs (8 atoms): 7 s (36 k-points, spin-polarised) and 7 s (147 k-points) on 4 vCPUs (AMD EPYC).", "PBE+D3 relaxation (8 atoms, 36 k-points, 5 steps): 7 s on 4 vCPUs (AMD EPYC).", "PBE+D3 single point with band energies, 2 runs (8 atoms, 36 k-points): 4 s (bands at 3 k-points) and 9 s (bands at 49 k-points) on 4 vCPUs (AMD EPYC).", "s-dftd3, D3 dispersion energies at several volumes (8 atoms): 1 s on 4 vCPUs (AMD EPYC).", "Together these used 2.3 vCPU-minutes."]}}